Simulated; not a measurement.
{"formula": "FeCoAlSi", "space_group": "Pmmm", "property": "magnetic moments under pressure", "method": {"name": "r²SCAN, from cells of slightly less and more volume with the shape and atoms relaxed, at 0 K", "program": "dft", "known_error": "In our tests of r²SCAN on three strongly magnetic metals, the net moment's fall with pressure was within 12% of the measured one in two of them, but three times too small in YFe₂, and in 29 crystals whose d ln m/d ln V was 1 or more, another meta-GGA found no magnetic order in half, and typically differed by a factor of two in the rest."}, "notes": ["The remaining notes are on the crystal's structure and ground state.", "r²SCAN puts the magnetic metals Cr, Fe and Co too low in energy beside many of their compounds, so one that has been made can seem unstable, most of all where that element is among its competing phases."], "caution": "The crystal's structure or ground state is in some doubt; see the notes after the results.", "structure": {"cell": {"a": 2.809, "b": 3.881, "c": 3.913}, "sites": [["Fe", "1a", 0, 0, 0], ["Co", "1g", 0, 0.5, 0.5], ["Al", "1d", 0.5, 0, 0.5], ["Si", "1f", 0.5, 0.5, 0]], "relaxed_in": "r²SCAN", "starting_structure": "a calculated one from the Alexandria database"}, "values": {"log_moment_slope_with_log_volume": 6.84, "hydrostatic_bulk_modulus_GPa": 228}, "ground_state": {"method": "r²SCAN", "program": "dft", "energy_above_hull_meV_per_atom": 22, "magnetic_order": "ferromagnetic", "kind_of_order_is_decided_in_this_method": false}, "notes_on_the_results": {"notes": ["With 2% less and more volume (steps of 0.02 in ln V), and the shape and atoms relaxed, in the same magnetic order, the pressure changes by +4.79 and −4.34 GPa, which is a bulk modulus of 228 GPa. Each 1% of volume changes a by 0.37%, b by 0.31% and c by 0.32%.", "The integral of the spin density's size, which is 0.17 μB per atom, changes by −12.28% when squeezed and by +15.08% when stretched, so d ln m/d ln V is 6.84. The net moment changes by −0.004 and +0.002 μB per formula unit.", "The remaining notes are on the crystal's structure and ground state.", "The magnetic order is undecided, since the lowest states are too close to rank with confidence. DFT often gives a metal weak moments that the real one lacks, so this one's may not be real."]}, "run_times": {"this_property": ["r²SCAN relaxation in a fixed cell, 6 runs (4 atoms, 4,896 k-points, spin-polarised, 1 step): 14 to 16 s each on 16 vCPUs (AMD EPYC), summing to 91 s."]}}